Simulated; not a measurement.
{"formula": "C7H10NO6P", "space_group": "P-1", "property": "relaxed structure and formation energy", "method": {"name": "r²SCAN+rVV10", "program": "dft", "known_error": "On molecular and organic crystals with hydrogen in our tests, none with a Hubbard U, it put 14 formation energies 0.1 eV per atom below their measured enthalpies, and made volumes 5% too small, on average. Its competing phases and elements may have used any of our builds. Put on one zero, their energies agreed within 0.13 meV per atom in nine of ten, but about one magnetic run in fifty ended in another state."}, "notes": ["The hull is built from a list of measured and predicted phases of these elements, in the same method. Most of those were relaxed by a learned potential and then loosely by DFT, which in a few left the potential's cell as it was.", "The formation energy leaves out zero-point energy, which matters with so much hydrogen, and in our tests those of compounds rich in N–H bonds lay 0.06 to 0.19 eV per atom below their measured enthalpies.", "The cohesive energy is relative to free atoms, and not to free molecules.", "An organic compound can lie far above the hull and still keep, since its bonds change only over high barriers.", "The groups are judged by their atoms' distances, and leave out bonds to metals.", "A label such as C1 counts that element's sites, in the structure's order.", "The formation energy is relative to graphite, H₂ molecules, black P (measured enthalpies usually start from red P or else from white P, which lies higher), O₂ molecules and N₂ molecules.", "Our list of phases has no other structure of this formula, so none was compared.", "In a crystal of molecules, the gap in r²SCAN+rVV10 was typically 35 to 45% narrower than by G₀W₀ in our tests."], "structure": {"cell": {"a": 4.806, "b": 9.8, "c": 10.181, "alpha": 106.78, "beta": 100.27, "gamma": 94.4}, "sites": [["C", "2i", 0.0339, 0.1833, 0.4488], ["C", "2i", 0.0908, 0.7426, 0.3232], ["C", "2i", 0.1206, 0.3769, 0.7168], ["C", "2i", 0.1308, 0.8387, 0.4586], ["C", "2i", 0.2399, 0.3033, 0.4896], ["C", "2i", 0.274, 0.7645, 0.2265], ["C", "2i", 0.2831, 0.4003, 0.6239], ["H", "2i", -0.0042, 0.8928, 0.6552], ["H", "2i", 0.0219, 0.5404, 0.8777], ["H", "2i", 0.1544, 0.0056, 0.91], ["H", "2i", 0.2061, 0.4239, 0.9339], ["H", "2i", 0.2936, 0.9312, 0.491], ["H", "2i", 0.3716, 0.3185, 0.4176], ["H", "2i", 0.3763, 0.543, 0.8763], ["H", "2i", 0.3315, 0.8135, 0.839], ["H", "2i", 0.4486, 0.4923, 0.6594], ["H", "2i", 0.4609, 0.1045, 0.8044], ["P", "2i", 0.2257, 0.2072, 0.0795], ["O", "2i", 0.0465, 0.8451, 0.8852], ["O", "2i", 0.2405, 0.1087, 0.9268], ["O", "2i", 0.262, 0.3623, 0.0818], ["O", "2i", 0.2871, 0.6719, 0.1188], ["O", "2i", 0.4278, 0.8936, 0.2681], ["O", "2i", 0.4776, 0.1813, 0.1873], ["N", "2i", 0.1845, 0.4771, 0.8581]], "relaxed_in": "r²SCAN+rVV10", "before_relaxation": {"source": "a measured one from the Crystallography Open Database", "space_group": "P-1", "cell": {"a": 4.854, "b": 9.985, "c": 10.485, "alpha": 108.38, "beta": 97.82, "gamma": 96.07}, "sites": [["C", "2i", 0.0291, 0.1911, 0.4516], ["C", "2i", 0.0885, 0.7411, 0.3224], ["C", "2i", 0.1245, 0.3774, 0.7182], ["C", "2i", 0.1326, 0.8341, 0.4568], ["C", "2i", 0.2368, 0.3091, 0.493], ["C", "2i", 0.2722, 0.7644, 0.226], ["C", "2i", 0.2857, 0.4026, 0.6266], ["H", "2i", 0.0024, 0.8715, 0.6379], ["H", "2i", 0.0562, 0.5306, 0.8738], ["H", "2i", 0.1671, 0.0266, 0.9172], ["H", "2i", 0.1991, 0.4267, 0.916], ["H", "2i", 0.2723, 0.9139, 0.4853], ["H", "2i", 0.3446, 0.3261, 0.4313], ["H", "2i", 0.3551, 0.5312, 0.8718], ["H", "2i", 0.3884, 0.807, 0.8539], ["H", "2i", 0.4264, 0.482, 0.6544], ["H", "2i", 0.4784, 0.1003, 0.7885], ["P", "2i", 0.2189, 0.2093, 0.0757], ["O", "2i", 0.0478, 0.8435, 0.8849], ["O", "2i", 0.239, 0.1085, 0.9282], ["O", "2i", 0.2509, 0.3607, 0.0761], ["O", "2i", 0.2881, 0.6735, 0.121], ["O", "2i", 0.4233, 0.8936, 0.2678], ["O", "2i", 0.4667, 0.1922, 0.1782], ["N", "2i", 0.1901, 0.4761, 0.8586]]}}, "values": {"formation_energy_eV_per_atom": -0.751, "energy_above_hull_meV_per_atom": 128, "cohesive_energy_eV_per_atom": 4.86, "band_gap_eV": 3.91, "gap_is_direct": false, "least_direct_gap_eV": 3.92, "density_g_per_cm3": 1.74, "volume_Å3_per_atom": 8.95, "magnetic_order": "none", "covalent_groups_of_non_metals_per_formula_unit": {"C7H8NO2": 1, "H2PO4": 1}, "dimensions_of_bonding": 0, "is_polar": false, "nearest_neighbours_Å": {"H–O": 0.99, "H–N": 1.04, "C–H": 1.08, "C–O": 1.22, "C–C": 1.38, "P–O": 1.51}, "neighbours": {"C1, C4, C5 and C7": "1 H at 1.08 Å and 2 C at 1.38 to 1.40 Å (C–C–C 120 to 121°)", "C2": "3 C (2 at 1.40 and 1 at 1.48 Å)", "C3": "2 C at 1.38 and 1.40 Å and 1 N at 1.45 Å", "C6": "2 O at 1.22 and 1.33 Å (122° apart) and 1 C at 1.48 Å", "H1, H5, H6 and H9": "1 C at 1.08 Å", "H2, H4 and H7": "1 N at 1.04 to 1.05 Å, facing 1 O at 1.76 to 1.82 Å (N–H···O 171 to 175°)", "H3 and H8": "1 O at 1.00 to 1.02 Å, facing 1 O at 1.55 Å (O–H···O 166 to 176°)", "H10": "1 O at 0.99 Å, facing 1 O at 1.77 Å (O–H···O 175°)", "P": "4 O (2 at 1.51, 1 at 1.57 and 1 at 1.59 Å)", "O1 and O3": "1 P at 1.51 Å", "O2 and O6": "1 H at 1.00 to 1.02 Å and 1 P at 1.57 to 1.59 Å", "O4": "1 C at 1.22 Å", "O5": "1 H at 0.99 Å and 1 C at 1.33 Å", "N": "3 H (2 at 1.04 and 1 at 1.05 Å) and 1 C at 1.45 Å"}, "lowest_mixture_of_other_formulas": [{"formula": "NH4H2PO4", "space_group": "Fdd2", "share_of_atoms": 0.48, "formation_energy_eV_per_atom": -1.296, "structure_is_from": "the Materials Project"}, {"formula": "C", "share_of_atoms": 0.28}, {"formula": "H2O", "space_group": "R-3", "share_of_atoms": 0.24, "formation_energy_eV_per_atom": -1.067, "structure_is_from": "the Materials Project"}], "energy_above_that_mixture_meV_per_atom": 128}, "measured": ["Measured at an unlisted temperature: a = 4.854 Å, b = 9.985 Å, c = 10.485 Å, α = 108.38°, β = 97.82° and γ = 96.07° (Acta Crystallographica E, 2007; COD 2213511). The relaxed volume is 5.1% smaller. In the measured cell, the relaxed fractional coordinates put every atom but H within 0.18 Å of its measured place, and every H within 0.33 Å. A measured place of H is often rough, above all where it was found with X-rays, which hardly see H and put it too near the atom that it is bonded to."], "notes_on_the_results": {"notes": ["DFT reaches this structure both by itself and after a learned potential has taken the relaxation's first steps. No distortion of lower symmetry was looked for, except any that an order of spins or orbitals brings, so the crystal may be unstable against one.", "Its volume ends 5% smaller than in the measured structure from which it began. The calculation leaves out thermal and zero-point expansion.", "The strongest bonds, judged by their lengths, form separate C₇H₈O₂N and H₂PO₄ groups, and the shortest contact between those is H–O at 1.55 Å. That joins two of one kind of part, and not parts of different kinds. Between atoms other than H it is O–O at 2.53 Å.", "No moments survive from a start with parallel spins.", "The band gap is indirect, from the zone-boundary point k = (0.5, 0, 0) to the zone-boundary point k = (0, 0.5, −0.5). The least direct gap lies at the zone-boundary point k = (0, 0.5, −0.5). Here k is in the reciprocal axes of the conventional cell."]}, "run_times": {"relaxation_and_ground_state": ["The learned potential PET-MAD, first guess at the structure, which DFT may not use (50 atoms): 41 s on 4 vCPUs (AMD EPYC).", "r²SCAN+rVV10 single point, 2 runs (50 atoms, 24 k-points, spin-polarised): 11 to 12 s each on 16 vCPUs (AMD EPYC).", "r²SCAN+rVV10 relaxation, 4 runs (50 atoms): from 18 s (24 k-points, 2 steps) to 32 s (24 k-points, 14 steps) on 16 vCPUs, summing to 94 s.", "r²SCAN+rVV10 single point with band energies, 2 runs (50 atoms, 24 k-points): 13 s (bands at 21 k-points) and 16 s (bands at 68 k-points) on 16 vCPUs (AMD EPYC).", "Together these used 42 vCPU-minutes."]}}